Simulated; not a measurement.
{"formula": "Li2Tl3Br5", "space_group": "Immm", "property": "refractive index and optical absorption", "method": {"name": "r²SCAN with spin–orbit coupling, by independent particles, with the shift that would give HSE06's gap without the coupling, and without excitons, local fields or phonons", "program": "dft", "known_error": "In our tests it missed 15 measured gaps of compounds of Tl, Pb or Bi by 0.4 eV on average, mostly too low, and eight refractive indices were 4% too high."}, "notes": ["Each transition is smeared by 0.1 eV, which limits how well an onset is placed.", "In our tests on five halides of Tl or Pb, HSE06's gap with the coupling was 0.4 to 1.0 eV narrower than the measured one.", "The remaining notes are on the crystal's structure and ground state.", "Without spin–orbit coupling, the gap in r²SCAN+rVV10 of a halide of Tl or Pb is typically about 10% too narrow.", "With spin–orbit coupling a gap in r²SCAN+rVV10 is usually too narrow, so it needn't be nearer the real one than the gap without."], "values": {"refractive_index_at_long_wavelengths": 2.18, "electronic_permittivity": 4.77, "refractive_index_at_589_nm": 2.31, "refractive_index_at_589_nm_by_polarisation": {"along a": 2.31, "along b": 2.34, "along c": 2.26}, "birefringence_at_long_wavelengths": 0.052, "birefringence_at_589_nm": 0.081, "abbe_number": null, "onset_of_direct_absorption_at_1_per_μm_eV": 3.08, "onset_above_band_gap_eV": 0.46, "onset_of_direct_absorption_at_10_per_μm_eV": 3.83, "direct_absorption_at_589_nm_per_μm": 0, "efficiency_of_an_ideal_solar_cell_0.5_μm_thick_by_direct_absorption_percent": 3.6}, "structure": {"cell": {"a": 4.065, "b": 5.531, "c": 24.725}, "sites": [["Li", "4i", 0, 0, 0.2162], ["Tl", "2b", 0, 0.5, 0.5], ["Tl", "4i", 0, 0, 0.3879], ["Br", "2d", 0.5, 0, 0.5], ["Br", "4i", 0, 0, 0.113], ["Br", "4j", 0.5, 0, 0.279]], "relaxed_in": "r²SCAN+rVV10", "starting_structure": "a calculated one, made by putting other elements into a structure from the Materials Project or the Crystallography Open Database and relaxing it with the learned potential PET-OMat"}, "ground_state": {"method": "r²SCAN+rVV10", "program": "dft", "energy_above_hull_meV_per_atom": 16, "magnetic_order": "none"}, "notes_on_the_results": {"notes": ["Every transition is moved up by 0.31 eV, which without the coupling would make the least direct gap 3.33 eV, as in HSE06. The coupling narrows r²SCAN's least direct gap by 0.62 eV, to 2.40 eV, which the shift makes 2.71 eV. It narrows r²SCAN's band gap by 0.71 eV, and the same change turns the 3.33 eV in HSE06 into 2.61 eV.", "Direct absorption that is under 1 per μm, but can still matter in a thick piece, begins at the least direct gap of 2.71 eV.", "Some polarisation reaches 1 per μm at 3.03 eV, and at 3.22 eV all of them do, a spread of 0.19 eV. By axis, it is first reached at 3.22 eV along a, 3.03 eV along b and 3.18 eV along c.", "Up to 10 eV, the mean ε₂, smoothed by 0.1 eV, has peaks of 7.3 at 4.8 eV, 6.1 at 6.1 eV and 4.0 at 8.8 eV.", "The mean index rises by 0.1075 from 656 to 486 nm, for an Abbe number of 12.2, which doesn't count, since the crystal absorbs at or near those wavelengths.", "Sunlight (AM1.5G) offers 4.9 mA/cm² above the band gap of 2.61 eV, of which a film 500 nm thick on a mirror, with no reflection at its front, absorbs 1.7 by direct transitions. With only the radiative loss of a perfect absorber with that gap, a film's efficiency would be 3.6%.", "Without the coupling, by the same functional and shift, absorption would reach 1 per μm at 3.33 eV, which is at its band gap of 3.33 eV; the spread between polarisations would be 0.16 eV; the index at 589 nm would be 2.25; the Abbe number would be 15.1; a film's efficiency would be 1.9%.", "The remaining notes are on the crystal's structure and ground state.", "The crystal's relaxation began in space group Imm2 with 10 atoms in the primitive cell, and ended within 0.03 Å of the higher symmetry of space group Immm."]}, "run_times": {"this_property": ["r²SCAN single point, 2 runs (10 atoms): 4 s (40 k-points) and 11 s (160 k-points) on 4 vCPUs (Intel Xeon).", "r²SCAN single point with band energies, 2 runs (10 atoms, 40 k-points): 5 s (bands at 10 k-points) and 10 s (bands at 55 k-points) on 4 vCPUs (Intel Xeon).", "HSE06 single point with band energies (10 atoms, 48 k-points, bands at 2 k-points): 16 s on 16 vCPUs (Intel Xeon).", "r²SCAN+SOC single point with band energies (10 atoms, 40 k-points, with a search for the band edges over many further k-points): 8 s on 16 vCPUs (AMD EPYC).", "r²SCAN+SOC single point with independent-particle optics (10 atoms, 49 k-points, 3,136-point k-mesh for the optics, 180 bands): 10 min on 16 vCPUs (Intel Xeon).", "r²SCAN single point with independent-particle optics (10 atoms, 49 k-points, 3,136-point k-mesh for the optics, 90 bands): 86 s on 16 vCPUs (Intel Xeon).", "r²SCAN single point with independent-particle optics (10 atoms, 64 k-points, 90 bands, k·p interpolation between the k-points): 1.9 min on 4 vCPUs (Intel Xeon).", "Together these used 3.4 vCPU-hours."]}}